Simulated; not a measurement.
{"formula": "Ba2FeScO5", "space_group": "P2_1/m", "property": "altermagnetism and spin splitting", "method": {"name": "r²SCAN+U (U = 2.5 eV on Fe)", "program": "dft", "known_error": "Its classing of a given order agreed with a second analysis for all 137 antiferromagnets in our tests, so it is as sure as the calculated order and structure."}, "notes": ["These values belong to the calculated collinear order, which may well not be the real one, and another order would have others.", "In the calculated order, spins are opposed in half of the Fe–Fe pairs at 4.97 Å and in half at 5.23 Å. The real crystal's pattern can be another.", "The remaining notes are on the crystal's structure and ground state.", "In our tests on oxides, the gap in r²SCAN with a U missed measured ones by 0.5 eV on average, and was about as often too wide as too narrow.", "r²SCAN+U can choose the wrong magnetic order, or give one to a crystal that really has none."], "values": {"is_altermagnet": false, "largest_spin_moment_within_a_sphere_μB": 3.68}, "structure": {"cell": {"a": 7.171, "b": 5.888, "c": 7.311, "beta": 115.43}, "sites": [["Ba", "2e", 0.1383, 0.25, 0.3659], ["Ba", "2e", 0.6263, 0.25, 0.8837], ["Fe", "2e", 0.6673, 0.25, 0.3403], ["Sc", "2e", 0.1079, 0.25, 0.8786], ["O", "2a", 0, 0, 0], ["O", "2e", 0.384, 0.25, 0.1695], ["O", "2e", 0.791, 0.25, 0.6225], ["O", "4f", 0.2297, 0.004, 0.7445]], "relaxed_in": "r²SCAN+U (U = 2.5 eV on Fe)", "starting_structure": "a guess, made by putting other elements into another crystal's structure, and relaxing or resizing it with learned potentials"}, "ground_state": {"method": "r²SCAN+U", "program": "dft", "energy_above_hull_meV_per_atom": 0, "magnetic_order": "antiferromagnetic"}, "notes_on_the_results": {"notes": ["It isn't an altermagnet, since a translation takes one spin's atoms to the other's, which makes the two spins' bands the same at every k-point. None of the orders that were searched is one."]}}